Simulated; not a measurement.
{"formula": "BaMgBiF", "space_group": "P4/nmm", "property": "doping limits", "method": {"name": "r²SCAN+rVV10 supercells of the charged native defects, at one k-point, corrected for their size, and set against HSE06's band edges", "program": "VASP 6.6.1, with our DFT code for the band edges and the permittivity, and pydefect 0.10.1 for the correction", "known_error": "Where two crystals' limits differed by 0.75 eV or more, the one with the lower value had reached the higher measured carrier density in 26 of 26 p-type pairs, mostly against three oxides, and 36 of 47 n-type ones, and in wide gaps the limits can be too hopeful by 0.7 eV or more."}, "notes": ["The limits are from vacancies of Ba, Mg, Bi and F; interstitial Ba, Mg, Bi and F; the antisites F on Bi, F on Ba, F on Mg, Bi on Ba, Bi on Mg, Ba on F, Ba on Bi, Mg on F, Mg on Bi and Bi on F. Net charges are in brackets, with any spin. With its electrons paired, each is taken at its usual charges, or, if it has none, at growing charges of both signs, up to one that is too great for it, and beyond 4 only as far as its ions' full charges lead. Unpaired electrons are tried where one of those states has a level for them. A listed state needn't be the defect's stable one anywhere in the gap, and at a high charge may include carriers that the host traps beside it. The supercell has 48 atoms, and its images lie 10.4 Å apart. There, at one mean-value k-point, away from Γ, VASP relaxed 150 defect structures with PBEsol, and then, with r²SCAN+rVV10, each defect's best at each charge that it held. A relaxation stops, often at its first step in the second functional, once it is predicted to gain under 4 meV more in the first or 8 meV in the second, and that gain is counted. One that runs out of steps may have up to 50 meV left. The size correction (after Kumagai and Oba) uses a static permittivity of 14.4 to 15.7 by axis.", "A limit is the Fermi level at which the first of these native defects costs nothing, and says nothing of whether a dopant dissolves or is shallow. The growth may be as rich in F as the element is at 0 K, and isn't limited by the hot gas.", "The remaining notes are on the crystal's structure and ground state.", "Without spin–orbit coupling, the gap in r²SCAN+rVV10 of a compound of Pb, Bi or Po can be far wider than the real one, as it is in PbTe and Bi₂Te₃.", "With spin–orbit coupling a gap in r²SCAN+rVV10 is usually too narrow, so it needn't be nearer the real one than the gap without."], "structure": {"origin_choice": 2, "cell": {"a": 4.656, "c": 9.748}, "sites": [["Ba", "2c", 0.25, 0.25, 0.3655], ["Mg", "2a", 0.75, 0.25, 0], ["Bi", "2c", 0.25, 0.25, 0.8156], ["F", "2b", 0.75, 0.25, 0.5]], "relaxed_in": "r²SCAN+rVV10", "starting_structure": "a calculated one, made by putting other elements into a structure from the Materials Project or the Crystallography Open Database and relaxing it with the learned potential PET-OMat"}, "values": {"host_band_gap_eV": 1.5, "p_type_limit_above_valence_band_eV": null, "n_type_limit_below_conduction_band_eV": -0.19, "growth_for_these_limits": "the best for each doping"}, "ground_state": {"method": "r²SCAN+rVV10", "program": "our DFT code", "energy_above_hull_meV_per_atom": 0, "magnetic_order": "none"}, "notes_on_the_results": {"notes": ["Aligned by the mean electrostatic potential, HSE06's valence-band top lies 0.17 eV below r²SCAN+rVV10's, and its conduction-band bottom 0.04 eV above r²SCAN+rVV10's, whose gap is 1.29 eV with the supercell's settings. These values leave out spin–orbit coupling, which narrows the ground state's gap by 0.56 eV. The chemical potentials are bounded by the crystal's competing phases, calculated in our DFT code with r²SCAN+rVV10 at 0 K. Any lower form of its own formula is ignored.", "p-type limit: not settled, since a calculation gave no energy for interstitial F (+), which might pin first. The structures that did settle put it at −0.11 eV or more, counted from the valence-band top into the gap. Only with the Fermi level at that value would the F vacancy (+) cost nothing. This is with chemical potentials, counted from the elements at 0 K, of −2.02 eV for Ba, −0.82 eV for Mg, −0.24 eV for Bi and −5.40 eV for F, in equilibrium with solid Ba₂Mg₃F₁₀ from the Materials Project, solid Ba₂Bi₃ from the Materials Project and solid Ba₂Mg₇F₁₈ (structure by analogy). The limit depends on how stable solid Ba₂Mg₇F₁₈ really is, for which only a predicted structure was used.", "In that growth, with the Fermi level at the valence-band top, the formation energies, in the order in which the donors would pin it, are 0.11 eV for the F vacancy (+), 1.03 eV for interstitial Mg (2+), 1.40 eV for F on Bi (2+), 2.14 eV for Mg on F (3+), 2.14 eV for the Bi vacancy (3+), 1.73 eV for the Bi vacancy (2+, spin 1/2), 0.88 eV for Bi on Mg (+), 2.82 eV for interstitial Bi (3+), 4.84 eV for Ba on Bi (5+), 3.94 eV for Ba on Bi (4+, spin 1/2), 2.27 eV for Mg on F (2+, spin 1/2), 3.51 eV for Ba on F (3+), 3.56 eV for Ba on Bi (3+), 3.64 eV for Mg on Bi (3+), 3.87 eV for F on Mg (3+), 2.92 eV for interstitial Bi (2+, spin 1/2), 3.35 eV for Mg on Bi (2+, spin 1/2), 1.74 eV for F on Bi (+, spin 1/2), 3.50 eV for F on Mg (2+, spin 1/2), 1.80 eV for the Bi vacancy (+), 3.84 eV for interstitial Ba (2+), 3.92 eV for Ba on Bi (2+, spin 1/2), 4.62 eV for Ba on F (2+, spin 1/2), 3.07 eV for Bi on Ba (+), 3.21 eV for interstitial Bi (+), 3.50 eV for Mg on F (+), 3.61 eV for Mg on Bi (+, spin 1), 4.04 eV for F on Mg (+), 4.73 eV for Ba on Bi (+, spin 1), 4.95 eV for interstitial Ba (+, spin 1/2) and 6.03 eV for Ba on F (+). Where a defect costs more at a greater charge, by these energies it never takes that charge with the Fermi level in the gap. Around the F vacancy (+), its 4 nearest Ba (at first 2.67 Å away) move about 0.2 Å outwards.", "n-type limit: −0.19 eV, counted from the conduction-band bottom into the gap, and so inside the band. Only with the Fermi level there would the Mg vacancy (2−) cost nothing. By HSE06's edges that is too near the edge to tell whether n-type doping is hindered. This is in the growth that favours n-type doping most, with chemical potentials, counted from the elements at 0 K, of −0.88 eV for Ba, 0.00 eV for Mg, −1.71 eV for Bi and −5.89 eV for F, in equilibrium with elemental Mg, solid Ba₅Bi₃F from Alexandria and solid BaF₂ from the Materials Project.", "In that growth, with the Fermi level at the conduction-band bottom, the formation energies, in the order in which the acceptors would pin it, are 0.38 eV for the Mg vacancy (2−), 1.61 eV for F on Mg (3−), 1.99 eV for Mg on Bi (3−), 1.64 eV for Mg on Bi (2−, spin 1/2), 2.79 eV for the Bi vacancy (3−), 1.93 eV for the Ba vacancy (2−), 1.98 eV for the Bi vacancy (2−, spin 1/2), 1.04 eV for interstitial F (−), 4.24 eV for F on Ba (3−), 1.51 eV for the Bi vacancy (−, spin 1), 1.53 eV for Mg on Bi (−, spin 1), 6.63 eV for Bi on Ba (4−, spin 1/2), 5.88 eV for Bi on Ba (3−), 4.14 eV for Ba on Bi (2−, spin 1/2), 6.23 eV for interstitial Bi (3−), 4.85 eV for Bi on F (2−), 5.18 eV for Bi on Ba (2−, spin 1/2), 5.48 eV for interstitial Bi (2−, spin 1/2), 6.84 eV for Ba on F (2−, spin 1/2), 3.56 eV for Ba on Bi (−), 3.79 eV for F on Mg (−), 4.25 eV for Mg on F (−), 4.73 eV for Bi on F (−, spin 1/2), 4.96 eV for Bi on Ba (−), 5.08 eV for interstitial Bi (−), 5.44 eV for F on Ba (−) and 6.31 eV for Ba on F (−, spin 1). Where a defect costs more at a greater charge, by these energies it never takes that charge with the Fermi level in the gap. For Ba on F (3−) there is only a rough estimate from PBEsol, by which it would pin the Fermi level later. Around the Mg vacancy (2−), its 4 nearest Bi (at first 2.94 Å away) move about 0.05 Å outwards, and its 4 nearest Mg (at first 3.29 Å away) move about 0.2 Å inwards.", "F on Ba (+), Bi on Ba (3+), Bi on Ba (2+), Bi on Mg (3+), Bi on Mg (2+), Mg on Bi (5+), Mg on Bi (4+), F on Ba (2−) and F on Mg (2−) are left out, since each doesn't hold that charge here, and takes electrons from the valence band or from distant atoms. The F vacancy (−), Bi on Ba (5−), Ba on Bi (3−), Mg on F (3−) and Mg on F (2−) are left out, since each doesn't hold that charge here, and gives electrons to the conduction band or to distant atoms. Whether a defect holds a charge was tested only in PBEsol or r²SCAN, so a state that is left out might be held with the Fermi level between r²SCAN's band edge and HSE06's. A hole or an electron in a wide orbital that is made of a band's own states is taken to move with that band's edge from r²SCAN to HSE06. The formation energies above include that change, which is 0.33 eV for F on Mg (+), 0.33 eV for F on Mg (3+), 0.17 eV for F on Mg (2+, spin 1/2), 0.08 eV for Ba on F (+), 0.04 eV for Ba on F (2+, spin 1/2), 0.08 eV for the Bi vacancy (3−), 0.08 eV for interstitial Bi (3−), 0.08 eV for Bi on Ba (3−), 0.04 eV for Bi on Ba (2−, spin 1/2), 0.11 eV for Bi on Ba (4−, spin 1/2), 0.04 eV for Ba on F (−, spin 1), 0.11 eV for Ba on F (2−, spin 1/2), 0.04 eV for Ba on Bi (2−, spin 1/2) and 0.08 eV for Mg on F (−)."]}, "run_times": {"this_property": ["Our DFT code, r²SCAN single point, 2 runs (8 atoms): 9 s (75 k-points) and 16 s (192 k-points) on 4 vCPUs (AMD EPYC).", "Our DFT code, r²SCAN single point with band energies, 2 runs (8 atoms, 75 k-points): 7 s (bands at 3 k-points) and 25 s (bands at 58 k-points) on 4 vCPUs (AMD EPYC).", "Our DFT code, HSE06 single point (8 atoms, 64 k-points): 24 s on 16 vCPUs (AMD EPYC).", "Our DFT code, r²SCAN single point with band energies (8 atoms, 147 k-points, bands at 4 k-points): 11 s on 4 vCPUs (AMD EPYC).", "Our DFT code, r²SCAN DFPT Γ-point phonons, permittivity and Born charges with their ground state (8 atoms, 100 k-points, 500-point k-mesh for the density and further k-points of its own for the field's response): 59 s on 16 vCPUs (AMD EPYC).", "pydefect, finite-size charge corrections, 214 runs: 2 to 3 s each on 4 vCPUs, summing to 7.5 min.", "Its runs, timed or not, include those on the perfect crystal, and any on an element, but not those behind its hull of competing phases."]}}